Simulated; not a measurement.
{"formula": "BaAgAs2", "space_group": "Cmcm", "property": "relaxed structure and formation energy", "method": {"name": "r²SCAN+rVV10", "program": "dft"}, "notes": ["A learned potential took the relaxation's first steps, and DFT finished it. No distortion of lower symmetry was looked for, except any that an order of spins or orbitals brings, so the crystal may be unstable against one.", "The hull is built from a list of measured and predicted phases of these elements, in the same method. Most of those were relaxed by a learned potential and then loosely by DFT, which in a few left the potential's cell as it was.", "In our tests the cohesive energies of 22 transition metals missed by 0.4 eV per atom on average, and a compound carries its elements' errors in proportion.", "The states at the Fermi level are averaged over about 0.1 eV.", "A label such as As1 counts that element's sites, in the structure's order.", "The formation energy is relative to bcc Ba, fcc Ag and grey As.", "Our list of phases has no other structure of this formula, so none was compared."], "values": {"formation_energy_eV_per_atom": -0.715, "energy_above_hull_meV_per_atom": 38, "cohesive_energy_eV_per_atom": 3.59, "band_gap_eV": 0.0, "states_at_fermi_level_per_eV_per_atom": 0.32, "unenhanced_sommerfeld_coefficient_mJ_per_K2_per_mol_of_atoms": 0.76, "density_g_per_cm3": 6.57, "volume_Å3_per_atom": 24.95, "magnetic_order": "none", "dimensions_of_bonding": 3, "is_polar": false, "nearest_neighbours_Å": {"As–As": 2.6, "Ag–As": 2.64, "Ba–As": 3.39}, "neighbours": {"Ba": "10 As at 3.39 to 3.61 Å and 4 Ag at 3.61 Å", "Ag": "5 As (1 at 2.64, 2 at 2.67 and 2 at 2.69 Å) [distorted AgAs₅ square pyramid]", "As1": "2 As at 2.60 Å, 1 Ag at 2.64 Å and 6 Ba (2 at 3.39 and 4 at 3.61 Å)", "As2": "4 Ag (2 at 2.67 and 2 at 2.69 Å) and 4 Ba (2 at 3.48 and 2 at 3.50 Å)"}, "lowest_mixture_of_other_formulas": [{"formula": "BaAs3", "space_group": "C2/m", "share_of_atoms": 0.5, "formation_energy_eV_per_atom": -0.795, "structure_is_from": "the Materials Project"}, {"formula": "BaAgAs", "space_group": "P6_3/mmc", "share_of_atoms": 0.375, "formation_energy_eV_per_atom": -0.948, "structure_is_from": "the Materials Project"}, {"formula": "Ag", "share_of_atoms": 0.125}], "energy_above_that_mixture_meV_per_atom": 38}, "structure": {"cell": {"a": 4.78, "b": 17.68, "c": 4.725}, "sites": [["Ba", "4c", 0, 0.1056, 0.25], ["Ag", "4c", 0, 0.3199, 0.25], ["As", "4c", 0, 0.4694, 0.25], ["As", "4c", 0, 0.75, 0.25]], "relaxed_in": "r²SCAN+rVV10", "before_relaxation": {"source": "a calculated one from the Open Quantum Materials Database", "space_group": "Cmcm", "cell": {"a": 4.834, "b": 17.935, "c": 4.738}, "sites": [["Ba", "4c", 0, 0.105, 0.25], ["Ag", "4c", 0, 0.3213, 0.25], ["As", "4c", 0, 0.4694, 0.25], ["As", "4c", 0, 0.7509, 0.25]]}}, "notes_on_the_results": {"notes": ["Through its 10 As, Ba shares faces with 6 Ba and 5 Ag, edges with 8 Ba, and corners with 4 Ba and 6 Ag. Through its 5 As, Ag shares faces with 5 Ba, edges with 4 Ag, and corners with 6 Ba and 4 Ag (Ag–As–Ag 125°).", "The relaxed crystal is itself among the listed phases, one from OQMD.", "No moments survive from a start with parallel spins."], "on_the_method": {"known_error": "On compounds with a large volume per atom in our tests, it missed measured formation enthalpies by 0.06 eV per atom and volumes by 1.7% on average. Its competing phases and elements may have used any of our builds. Put on one zero, their energies agreed within 0.13 meV per atom in nine of ten, but about one magnetic run in fifty ended in another state."}}, "run_times": {"relaxation_and_ground_state": ["The learned potential PET-MAD, first guess at the structure, which DFT may not use (8 atoms): 12 s on 4 vCPUs (AMD EPYC).", "r²SCAN+rVV10 single point, 4 runs (8 atoms): from 10 s (48 k-points, spin-polarised) to 24 s (448 k-points) on 4 vCPUs (AMD EPYC), summing to 63 s.", "r²SCAN+rVV10 relaxation, 2 runs (8 atoms, 6 steps): 13 s (224 k-points) and 20 s (448 k-points) on 16 vCPUs (AMD EPYC).", "r²SCAN+rVV10 single point with band energies (8 atoms, 224 k-points, bands at 214 k-points): 15 s on 16 vCPUs (AMD EPYC).", "Together these used 18 vCPU-minutes."]}}